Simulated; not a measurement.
{"formula": "RbNiF3", "space_group": "Pm-3m", "property": "band gap and magnetic moments under pressure", "method": {"name": "r²SCAN+U (U = 2.4 eV on Ni), from cells of slightly less and more volume with the shape and atoms relaxed, at 0 K", "program": "dft", "known_error": "In our tests of r²SCAN on nine mostly stiff crystals without moments, the gap's dE/d ln V was on average 1.0 eV from the measured one and its dE/dP 7 meV per GPa, though a soft crystal's error per GPa can be many times that, and those tests say nothing of a magnet's slopes."}, "notes": ["The remaining notes are on the crystal's structure and ground state.", "In our tests on five chlorides and bromides, the gap in r²SCAN with a U was up to 1.5 eV too narrow. We have tested no fluoride, whose gap may be several eV too narrow.", "r²SCAN+U can choose the wrong magnetic order, or give one to a crystal that really has none."], "caution": "Some of these results are doubtful; see the notes after them.", "structure": {"cell": {"a": 4.078}, "sites": [["Rb", "1a", 0, 0, 0], ["Ni", "1b", 0.5, 0.5, 0.5], ["F", "3c", 0, 0.5, 0.5]], "relaxed_in": "r²SCAN+U (U = 2.4 eV on Ni)", "starting_structure": "a calculated one from the Materials Cloud three-dimensional crystals database, as copied in the data set Massive Atomic Diversity"}, "values": {"gap_slope_with_pressure_meV_per_GPa": 10.4, "gap_slope_with_log_volume_eV": -0.89, "least_direct_gap_slope_with_log_volume_eV": -1.33, "log_moment_slope_with_log_volume": 0.05, "hydrostatic_bulk_modulus_GPa": 84.7}, "ground_state": {"method": "r²SCAN+U", "program": "dft", "energy_above_hull_meV_per_atom": 0, "band_gap_eV": 5.01, "magnetic_order": "antiferromagnetic"}, "notes_on_the_results": {"notes": ["With 2% less and more volume (steps of 0.02 in ln V), and the shape and atoms relaxed, in the same magnetic order, the pressure changes by +1.77 and −1.61 GPa, which is a bulk modulus of 84.7 GPa.", "The r²SCAN+U gap changes by +17 meV when squeezed and by −18 meV when stretched, so dE/d ln V is −0.89 eV and dE/dP is 10.4 meV per GPa.", "The least direct gap changes by +26 meV when squeezed and by −27 meV when stretched, so its dE/d ln V is −1.33 eV and its dE/dP is 15.7 meV per GPa.", "The integral of the spin density's size, which is 0.38 μB per atom, changes by −0.10% when squeezed and by +0.10% when stretched, so d ln m/d ln V is 0.05.", "A slope of under 1 eV in the volume is within the method's error, so even its sign is unsure."]}, "run_times": {"this_property": ["r²SCAN+U relaxation in a fixed cell, 3 runs (10 atoms, 7×7×7 k-mesh, spin-polarised, 1 step): 6 to 7 s each on 16 vCPUs (AMD EPYC), summing to 20 s.", "r²SCAN+U single point with band energies, 3 runs (10 atoms, 7×7×7 k-mesh, bands at 23 k-points, spin-polarised): 14 to 16 s each on 4 vCPUs (AMD EPYC), summing to 46 s.", "Together these used 8.4 vCPU-minutes."]}}